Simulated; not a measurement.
{"formula": "YIrZn", "space_group": "Cmcm", "property": "relaxed structure and formation energy", "method": {"name": "r²SCAN", "program": "our DFT code", "known_error": "On alloys and other crystals with few anions or none in our tests, it missed measured formation enthalpies by 0.05 eV per atom and volumes by 1.5% on average. Its competing phases and elements may have used any of our builds. Put on one zero, their energies agreed within 0.13 meV per atom in nine of ten, but about one magnetic run in fifty ended in another state."}, "notes": ["A learned potential took the relaxation's first steps, and DFT finished it. No distortion of lower symmetry was looked for, except any that an order of spins or orbitals brings, so the crystal may be unstable against one.", "The values with spin–orbit coupling rest on a further run, with no atom moved. All the others leave it out. In our tests on six compounds, our DFT code and VASP differed by 0.01 eV per atom on average in the coupling's effect on the formation energy.", "The hull is built from a list of measured and predicted phases of these elements, in the same method. Most of those were relaxed by a learned potential and then loosely by DFT, which in a few left the potential's cell as it was.", "In our tests the cohesive energies of 22 transition metals missed by 0.4 eV per atom on average, and a compound carries its elements' errors in proportion.", "The states at the Fermi level are averaged over about 0.1 eV.", "The formation energy is relative to hcp Y (ferromagnetic in r²SCAN, unlike the real metal; the moments lower that metal by about 40 meV per Y atom), fcc Ir and hcp Zn."], "structure": {"cell": {"a": 4.123, "b": 9.906, "c": 5.538}, "sites": [["Y", "4c", 0, 0.2885, 0.25], ["Ir", "4c", 0, 0.5853, 0.25], ["Zn", "4a", 0, 0, 0]], "relaxed_in": "r²SCAN", "before_relaxation": {"source": "a calculated one from the Alexandria database", "space_group": "Cmcm", "cell": {"a": 4.199, "b": 9.919, "c": 5.553}, "sites": [["Y", "4c", 0, 0.2889, 0.25], ["Ir", "4c", 0, 0.587, 0.25], ["Zn", "4a", 0, 0, 0]]}}, "values": {"formation_energy_eV_per_atom": -0.734, "energy_above_hull_meV_per_atom": 16, "cohesive_energy_eV_per_atom": 4.97, "band_gap_eV": 0.0, "states_at_fermi_level_per_eV_per_atom": 0.47, "unenhanced_sommerfeld_coefficient_mJ_per_K2_per_mol_of_atoms": 1.11, "density_g_per_cm3": 10.17, "volume_Å3_per_atom": 18.85, "magnetic_order": "none", "formation_energy_with_spin_orbit_eV_per_atom": -0.718, "band_gap_with_spin_orbit_eV": 0.0, "states_at_fermi_level_with_spin_orbit_per_eV_per_atom": 0.48, "dimensions_of_bonding": 3, "is_polar": false, "nearest_neighbours_Å": {"Ir–Zn": 2.62, "Y–Ir": 2.88}, "neighbours": {"Y": "5 Ir (2 at 2.88, 1 at 2.94 and 2 at 3.04 Å), 6 Zn (2 at 3.18 and 4 at 3.25 Å) and 4 Y at 3.54 Å", "Ir": "4 Zn at 2.62 Å and 5 Y (2 at 2.88, 1 at 2.94 and 2 at 3.04 Å)", "Zn": "4 Ir at 2.62 Å, 2 Zn at 2.77 Å and 6 Y (2 at 3.18 and 4 at 3.25 Å)"}, "shortest_distances_of_other_pairs_Å": {"Ir–Ir": 3.24}, "lowest_mixture_of_other_formulas": [{"formula": "Y2Ir2Zn", "space_group": "Immm", "share_of_atoms": 0.714, "formation_energy_eV_per_atom": -0.843, "structure_is_from": "OQMD"}, {"formula": "YIrZn4", "space_group": "F-43m", "share_of_atoms": 0.286, "formation_energy_eV_per_atom": -0.487, "structure_is_from": "Alexandria"}], "energy_above_that_mixture_meV_per_atom": 8}, "notes_on_the_results": {"notes": ["The crystal lies 16 meV per atom above another structure of this formula, one built by analogy with a form of YRhZn, in space group Pnma. That structure has a formation energy of −0.750 eV per atom and 18.8 Å³ per atom, and is listed with 12 atoms in its primitive cell. On its own mesh of k-points, that structure's gap is zero in r²SCAN.", "No lower state came from starting with parallel or opposed spins."]}, "run_times": {"relaxation_and_ground_state": ["The learned potential PET-MAD, first guess at the structure, which DFT may not use (6 atoms): 12 s on 4 vCPUs (AMD EPYC).", "Our DFT code, r²SCAN single point, 10 runs: from 7 s (6 atoms, 300 k-points, light settings) to 20 s (12 atoms, 150 k-points, spin-polarised, light settings) on 4 vCPUs (AMD EPYC), summing to 2.0 min.", "Our DFT code, r²SCAN single point, 2 runs (12 atoms, 210 k-points, spin-polarised, light settings): 14 to 18 s each on 16 vCPUs (AMD EPYC).", "Our DFT code, r²SCAN relaxation (6 atoms, 320 k-points, 5 steps): 15 s on 4 vCPUs (AMD EPYC).", "Our DFT code, r²SCAN single point with band energies (6 atoms, 384 k-points, bands at 330 k-points): 9 s on 16 vCPUs (AMD EPYC).", "Our DFT code, r²SCAN single point with density of states (6 atoms, 162 k-points, 1,296-point k-mesh for the density of states): 9 s on 4 vCPUs (Intel Xeon).", "Our DFT code, r²SCAN+SOC single point with density of states (6 atoms, 162 k-points, 1,296-point k-mesh for the density of states): 22 s on 16 vCPUs (AMD EPYC).", "Together these used 27 vCPU-minutes."]}}